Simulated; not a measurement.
{"fragment": "CH3F", "formula": "CH3F", "face": "TaSi₂(10-12)", "about": "Part of a network of reactions for the thermal atomic layer deposition of TaSi2 on itself. The slab was cut from the crystal at rev-vdW-DF2's lattice (a = 4.800, c = 6.586 Å), and is 7.6 Å thick, with its lowest 52% of atoms held and Si outermost. In rev-vdW-DF2 it had the lowest surface energy of 24 endings of 6 low-index faces that aren't polar, each in its smallest cell, at chemical potentials midway between those of the film's equilibria with its two neighbouring solids. In rev-vdW-DF2's tests of this slab with Cl, CO and an adatom, a finer k-mesh than the energies' moved an energy of adsorption by up to 0.009 eV (0.6%), a wider cell (where the site was the same) by 0.01 eV (0.7%), and more held layers by 0.06 eV (3.8%), where the percentages are of those energies' mean size.", "method": "Plane-wave PAW DFT. rev-vdW-DF2 made the structures and vibrations, from starts that learned potentials proposed, and r²SCAN+rVV10, optB88-vdW and RPBE are single points on those structures. optB88-vdW is close kin to rev-vdW-DF2, so their agreement shows little, and RPBE has no dispersion, so it binds large fragments too weakly. A star marks what is adsorbed. Each fragment is alone in its cell on a clean face, where a film that grows is crowded and rough. Energies are electronic, with no zero-point energy unless they say so. The slab is Ta27Si60, with its lowest 45 atoms held, in a cell of 1.53 nm² by 25 Å, with a dipole correction. Its k-mesh is 2×2 shifted for structures and 3×3 shifted for energies, which are extrapolated from a Gaussian smearing of 0.2 eV. Each energy had a search for lower electronic states. rev-vdW-DF2's also tested for a magnet, and the other methods have spin only where it found one. Free molecules and solids were relaxed in rev-vdW-DF2 too, in cells and meshes of their own, and each method has one cutoff for them and the slab. Atoms count as bonded within 1.22 times the sum of their covalent radii plus 0.1 Å, and hollows of different stacking aren't told apart. Wavenumbers are with the slab held still, so by the reduced mass the stretch of a bond to one of its atoms is too low, by up to about half where that atom is much the lighter.", "search": "The learned potential PET-MAD relaxed 40 starts, which were made by docking it at random sites. It then tried 16 changes to the lowest. Another learned potential relaxed 96 more starts. DFT relaxed 5 of the proposed structures.", "known_errors": ["Against 9 binding energies of H, O and small molecules on Ru, Rh and Ir, derived from measurements, the mean absolute error was 0.33 eV (29% of the mean size) in rev-vdW-DF2, 0.49 (43%) in r²SCAN+rVV10, 0.33 (29%) in optB88-vdW and 0.29 (25%) in RPBE. In rev-vdW-DF2, all of them were too strong. RPBE's error is mostly that of NH₃ and two alkanes, which it binds too weakly or not at all. In rev-vdW-DF2, 7 differences between them of over 0.2 eV (0.61 on average) were 25% off, and 100% had the right sign. So rev-vdW-DF2 missed our pass mark (0.2 eV and 25%, with differences under 50% off and 85% right in sign). Trends between faces are barely tested. No measured case had a halogen, a precursor or a large ligand, or was on Mo or a compound.", "A random 75 early fragments were searched again, about three times as hard and from another seed. In rev-vdW-DF2 that found a state over 0.1 eV lower (3% of a mean formation energy) in 6 of them, by at most 0.8 eV. The larger ones among them had had about 50 to 65 starts on PET-MAD, where later ones have 112."], "adsorption_energy_eV": {"reaction": "CH3F(g) → CH3F*", "rev-vdW-DF2": -0.21, "r²SCAN+rVV10": -0.23, "optB88-vdW": -0.26, "RPBE": 0.06, "range": "0.32 eV, 168% of their mean size (0.05 eV without RPBE)", "signs": "differ, but only by RPBE's"}, "formation_energy_eV": {"reaction": "CH4(g) + HF(g) → CH3F* + H2(g)", "rev-vdW-DF2": 0.9, "r²SCAN+rVV10": 0.97, "optB88-vdW": 0.81, "RPBE": 1.27, "range": "0.46 eV, 47% of their mean size (0.16 eV without RPBE)", "signs": "agree"}, "desorption": {"about": "Whole, by detailed balance with an ideal gas, assuming that every collision sticks with no barrier, on 15 sites a nm². It may react sooner. The adsorbate's atoms vibrate harmonically on a rigid slab, with imaginary modes and those under 50 cm⁻¹ raised to that, which understates the entropy of what is loosely bound.", "°C": [200, 300, 400], "rev-vdW-DF2_zero_point_change_on_adsorbing_eV": 0.02, "free_energy_of_adsorption_at_10_Pa_eV": {"rev-vdW-DF2": [0.74, 0.93, 1.11], "r²SCAN+rVV10": [0.72, 0.91, 1.09], "optB88-vdW": [0.69, 0.88, 1.06]}, "log10_rate_constant_per_s": {"rev-vdW-DF2": [12.1, 12.3, 12.4], "r²SCAN+rVV10": [11.9, 12.1, 12.2], "optB88-vdW": [11.5, 11.8, 12.0], "range": [0.6, 0.5, 0.4]}, "unbound_at_this_structure_or_too_weakly_bound_for_a_rate_in": ["RPBE"]}, "in_rev-vdW-DF2": {"bonded": "no bond to the slab", "bonds_to_the_slab_Å": "none, and the nearest contact is 3.14 Å", "own_bonds_Å": {"C1–H2": 1.1, "C1–H3": 1.1, "C1–H4": 1.1, "C1–F5": 1.41}, "bader_charge_e": -0.04, "bader_charges_e": {"C1": 0.54, "H2": 0.03, "H3": 0.02, "H4": 0.03, "F5": -0.66}, "work_function_eV": {"clean": 4.94, "with_it": 4.76}, "largest_move_of_a_slab_atom_Å": 0.02, "wavenumbers_cm-1": "23 40 45 59 72 86 987 1151 1151 1426 1432 1434 2937 3018 3033", "poses_and_their_eV_above_it_on_the_structures_mesh": [["no bond to the slab", 0.0], ["no bond to the slab", 0.03]], "structure_Å": "C1 0.00 0.00 2.79; H2 0.91 -0.59 2.60; H3 -0.85 -0.44 2.25; H4 -0.21 0.05 3.87; F5 0.21 1.31 2.32"}, "run_times": ["a search for a fragment's poses with the learned potential PET-MAD (92 atoms): 216 s on 16 vCPUs (AMD EPYC).", "relaxations with a learned potential, and not DFT (92 atoms): 10 s on one shared H100.", "rev-vdW-DF2 relaxation of a slab, 6 runs (87 to 92 atoms): 36 to 823 s each on 16 vCPUs (AMD EPYC, Intel Xeon).", "rev-vdW-DF2 single point on a slab, with a search for lower electronic states, 3 runs (87 to 92 atoms): 24 to 328 s each on 16 vCPUs (AMD EPYC).", "r²SCAN+rVV10 single point on a slab, with a search for lower electronic states, 2 runs (87 to 92 atoms): 135 to 330 s each on 16 vCPUs (AMD EPYC, Intel Xeon).", "optB88-vdW single point on a slab, with a search for lower electronic states, 2 runs (87 to 92 atoms): 43 to 74 s each on 16 vCPUs (AMD EPYC).", "RPBE single point on a slab, with a search for lower electronic states, 2 runs (87 to 92 atoms): 48 to 186 s each on 16 vCPUs (AMD EPYC, Intel Xeon).", "rev-vdW-DF2 force constants of an adsorbate by finite differences in the DFT code (92 atoms): 579 s on 16 vCPUs (AMD EPYC)."]}